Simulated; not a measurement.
{"formula": "Cu2HgGeS4", "space_group": "I-42m", "property": "point defect", "of": {"defect": "Al on Ge's site"}, "method": {"name": "HSE06 supercell at one k-point, with the atoms held where r²SCAN left them after a search in PBEsol, and corrected for its size", "program": "VASP 6.6.1, with our DFT code for the band gap and the permittivities, our DFT code for the step to the valence-band top, and pydefect 0.10.1 for the correction", "known_error": "Only two deep acceptors' levels were checked, which were 0.06 and 0.13 eV deeper than measured. Any check of this hybrid's levels against measurement, here or in the notes, used r²SCAN's step from the supercell's highest filled level to the valence-band top. None was repeated with the hybrid's own step, which is used here. That step is calculated in our DFT code, and is taken to be the same in VASP."}, "notes": ["Only the nearest neighbours are listed, so longer bonds may be left out.", "The remaining notes are on the crystal's structure and ground state.", "The ground state's two gaps alone don't show whether spin–orbit coupling has inverted the bands.", "r²SCAN puts Cu's and Ag's filled d levels too high, so such a compound's gap is typically 0.6 to 1.1 eV too narrow, and can close."], "caution": "Some of these results are doubtful; see the notes after them.", "values": {"host_band_gap_eV": 1.08, "stable_charges": [0, -1], "transition_levels": [{"charges": "0/-1", "above_valence_band_eV": null, "below_conduction_band_eV": null}]}, "structure": {"cell": {"a": 5.507, "c": 10.492}, "sites": [["Cu", "4d", 0, 0.5, 0.25], ["Hg", "2a", 0, 0, 0], ["Ge", "2b", 0, 0, 0.5], ["S", "8i", 0.2251, 0.2251, 0.365]], "relaxed_in": "r²SCAN", "starting_structure": "a measured one from the Crystallography Open Database"}, "ground_state": {"method": "r²SCAN", "program": "our DFT code", "energy_above_hull_meV_per_atom": 0, "magnetic_order": "none"}, "notes_on_the_results": {"notes": ["Charges from +1 to −1 were calculated, in a supercell of 48 atoms whose images lie 10.2 Å apart. There, at one mean-value k-point, away from Γ, VASP relaxed seven defect structures with PBEsol, and then, with r²SCAN, the best at each charge that the defect held. A relaxation stops, often at its first step in the second functional, once it is predicted to gain under 4 meV more in the first or 8 meV in the second, and that gain is counted. One that runs out of steps may have up to 50 meV left. The size correction (after Kumagai and Oba) uses a static permittivity of 12.3 to 15.0 by axis, from our DFT code's perturbation theory with r²SCAN. That functional gives this crystal a direct gap of only 0.31 eV, so the permittivity is a rough one, from a coarse k-mesh that avoids the points of high symmetry.", "VASP then ran HSE06 on two of the defect's structures and on the perfect cell, with the atoms held. Those are the states that were stable in r²SCAN or might become so, and the hybrid hasn't tested any other charge. The valence-band top is the perfect cell's highest level, moved by HSE06's own step from its k-point to the true top, and the gap of 1.1 eV is HSE06's by our DFT code. These values leave out spin–orbit coupling, which narrows the ground state's gap by 0.03 eV. The step from the perfect cell's highest filled level to the valence-band top is 0.22 eV, by two HSE06 runs in our DFT code on r²SCAN's structures: the perfect supercell at its one k-point, and the crystal's own cell on a k-mesh. Having only one k-point shifts that level, usually downwards through the exact exchange, and counting the step from it cancels that error.", "A carrier is widely spread in the hybrid. In so small a cell its exchange with itself and the size correction then make its level too deep, so that isn't settled. In our tests such acceptors came out 0.15 to 0.35 eV deeper than measured.", "As the Fermi level rises through the gap, the defect's charge goes from 0 to −1. (0/−1) isn't settled, and came out 0.10 eV above the valence-band top and 0.99 eV below the conduction-band bottom. No positive state was found to be stable in the gap.", "Counting from the valence-band top, the study from r²SCAN's energies, in the same gap, has (0/−1) shallow, about 0.036 eV from the valence-band top by a hydrogen-like model.", "At a charge of −1, it has 4 S at 2.24 Å, where Ge had 4 S at 2.25 Å. At a charge of 0, with one unpaired electron, it has 4 S at 2.25 Å, where Ge had 4 S at 2.25 Å.", "At a charge of 0 a carrier has a wide orbital, which in so small a cell gains up to 0.14 eV too much by exchange with itself, so it may be bound that much less."]}, "run_times": {"this_property": ["Our DFT code, HSE06 single point with band energies (8 atoms, 5×5×5 k-mesh, bands at 2 k-points): 45 s on 16 vCPUs (AMD EPYC).", "Our DFT code, r²SCAN single point with band energies (8 atoms, 147 k-points, bands at 4 k-points): 6 s on 4 vCPUs (AMD EPYC).", "Our DFT code, r²SCAN DFPT permittivity and Born charges with their ground state (8 atoms, 75 k-points): 5.3 min on 4 vCPUs (AMD EPYC).", "Our DFT code, r²SCAN DFPT Γ-point phonons with their ground state (8 atoms, 75 k-points): 6.4 min on 16 vCPUs (AMD EPYC).", "pydefect, finite-size charge corrections, 7 runs: 2 s each on 4 vCPUs (Intel Xeon), summing to 14 s.", "Our DFT code, HSE06 single point of the perfect supercell for the step to the valence-band top (48 atoms, 1 k-point): 86 s on 16 vCPUs (Intel Xeon).", "Our DFT code, HSE06 single point with band edges for the step to the valence-band top (8 atoms, 125 k-points): 37 s on 16 vCPUs (Intel Xeon).", "Its runs, timed or not, include those on the perfect crystal, and the semilocal search for the defect's structures."]}}